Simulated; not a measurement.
{"material": "amorphous SiO₂/largely crystalline HfO₂ with an oxide layer of 75% Dy and 25% Lu", "family": "dipole layers between amorphous silica and largely crystalline hafnia", "design": {"dopant": "Dy", "codopant": "Lu", "share": 25}, "added_cations_1e14_per_cm2": {"Dy": 5.44, "Lu": 1.81}, "method": "Learned potentials made this structure. NEP89 quenched the two films, and PET-MAD relaxed them, and then, with every mass set to 25 u, melted the middle of the stack at 5000 K, held it at 3200 K for 4.5 ps, cooled it to 1400 K in 9 ps and then to 100 K, and relaxed it. r²SCAN in our DFT code at 500 eV (PAW, Γ point, dipole correction) then relaxed it for up to 12 steps, towards 0.12 eV/Å. Atoms tagged 0 stayed where the potentials put them, and those tagged 2 moved as one body. The undoped stacks' and crystalline oxides' values were calculated beforehand in our DFT code, with the same PAW files. A threshold shift is the vacuum step of a blank, which is the same stack with a layer of HfO₂, less this stack's. The learned potential is poor for open 4f shells, so it melted Y in place of Dy, and only the DFT relaxation tells the two apart. There Dy is trivalent, with its 4f electrons held in the core, so their levels are left out of the gap.", "check_against_measurements": "This method missed its check: for six elements, differences between mean shifts were 0.32 V off, where 0.25 was allowed and predicting no change gives 0.44. That supports a large change's direction, and not its size. The other quantities are unchecked. Measured with Dy alone, in other stacks: about −0.25 V from a 1 nm cap, of which an unknown share reached the interface (Van Elshocht et al., Journal of Vacuum Science and Technology B 27, 209, 2009). No measured shift was compared for Lu.", "limits": "There is no silicon channel, gate metal or fixed charge, and the layer was put at the interface by hand. The potentials have no explicit long-range electrostatics. PET-MAD's energies favour large dipoles more than r²SCAN's do, so it probably exaggerates differences between layers. The slab's free faces can set its gap. The melt's height is fixed by an assumed volume for each oxide, which the added thickness mostly repeats.", "note": "This is one small glass. Its step scatters from glass to glass by 0.6 to 1.2 V, depending on the layer, so only the mean of many is a prediction. A state's shares are as our DFT code divides it among the atoms, and another division would give other shares.", "caution": "Some of these results are doubtful; see the notes after them.", "zero_of_the_shifts": "The blank only adds HfO₂ to HfO₂, which should shift nothing, yet its vacuum step lies 0.26 ± 0.05 V from that of the stack with no layer, for an unknown cause. So the zero of these shifts is unsure by about that much, and those from the blank were mostly more negative than the measured ones.", "threshold_shift_of_all_cells_V": {"mean": -0.38, "standard_error": 0.07, "cells": 128, "mean_from_the_stack_with_no_layer": -0.116}, "r2SCAN": {"vacuum_step_hafnia_less_silica_eV": -1.346, "slab_gap_eV": 4.16, "highest_filled_state_shares": {"O": 0.91, "Si": 0.0, "Hf": 0.02, "Lu": 0.05, "Dy": 0.01}, "lowest_empty_state_shares": {"O": 0.39, "Si": 0.0, "Hf": 0.61, "Lu": 0.0, "Dy": 0.0}, "threshold_shift_V": 0.378, "largest_force_left_eV_per_angstrom": 0.529, "dopants": {"Dy": {"effective_coordination_number": 5.44, "oxygen_bond_angstrom": 2.273, "share_of_its_oxygens_on_Si": 0.27, "share_of_its_oxygens_on_Hf": 0.77}, "Lu": {"effective_coordination_number": 5.1, "oxygen_bond_angstrom": 2.196, "share_of_its_oxygens_on_Si": 0.4, "share_of_its_oxygens_on_Hf": 0.6}}, "Si_O_Si_bridges": 44, "oxygens_on_one_Si": 8, "O_O_bonds": 0}, "structure_from_the_learned_potentials": {"cell_angstrom": [10.5, 10.5, 29.0], "elements": "O O O Si O O Si O O Si Si Si O O Si Si O Si O Si O Si Si Si O O Si O Si O O O Si Si O O Si O O Si O O Si O O O O O O O O O O Si O Si Si O O Si O O O O O O O O Si O O O O Hf Hf O O O O O O O O Hf Hf O O Hf O O O Hf O O O O Hf Hf O O O O Hf O Hf O O O Hf O Hf Hf O O O O O Hf Hf Hf O O O Hf Hf O O Hf O Hf O O O Hf O Hf O O O O Hf O Hf O O Lu O Dy O Dy O Dy O O O Dy O Lu Dy O O O O Dy", "tags": "01101111001111000100001000001101110101111011110100001100111001111000101021211221222121121211111111222211122221221211122112212211122222112112221111111111111111111111", "positions_angstrom": [[9.99, 1.163, 5.224], [3.881, 10.499, 15.456], [2.34, 9.999, 12.074], [6.334, 0.602, 7.014], [10.149, 8.518, 9.23], [9.346, 5.405, 11.333], [6.947, 2.903, 11.03], [9.457, 0.576, 9.612], [8.33, 4.993, 7.716], [7.31, 4.896, 8.981], [0.045, 1.738, 9.197], [4.484, 8.778, 9.718], [7.873, 9.308, 10.515], [10.331, 2.981, 10.237], [10.016, 8.405, 7.605], [2.273, 7.023, 6.834], [2.165, 5.665, 5.936], [7.778, 5.559, 11.715], [5.89, 4.426, 8.3], [10.462, 2.546, 6.013], [2.137, 4.033, 8.005], [7.879, 7.685, 5.791], [0.771, 4.894, 13.832], [8.198, 4.75, 6.1], [9.816, 9.944, 7.104], [5.176, 10.099, 6.462], [4.969, 8.501, 6.684], [7.59, 0.715, 5.995], [3.835, 4.812, 13.911], [7.144, 5.934, 10.194], [8.616, 7.689, 7.228], [2.109, 6.968, 11.62], [0.073, 4.442, 10.932], [9.495, 9.58, 10.286], [2.608, 6.528, 8.359], [5.352, 2.951, 11.171], [9.007, 10.452, 5.779], [0.919, 4.314, 12.303], [3.382, 5.067, 10.301], [6.89, 0.007, 9.997], [3.232, 1.67, 11.117], [3.49, 7.952, 6.239], [3.54, 6.34, 11.331], [7.419, 6.702, 12.761], [7.227, 1.282, 10.951], [2.294, 5.085, 14.38], [8.546, 9.016, 5.027], [7.666, 3.452, 9.691], [6.987, 0.029, 8.379], [0.841, 7.789, 6.883], [8.214, 6.169, 5.257], [1.482, 3.083, 5.652], [4.469, 7.525, 10.715], [4.311, 2.234, 12.178], [6.249, 7.796, 5.946], [5.566, 3.624, 6.901], [2.259, 5.176, 9.144], [7.404, 3.993, 12.176], [1.375, 0.92, 9.643], [2.477, 4.132, 6.42], [10.492, 2.224, 7.596], [4.87, 0.985, 13.072], [5.461, 9.898, 10.416], [3.135, 9.672, 9.628], [0.081, 6.44, 13.919], [5.664, 2.043, 7.214], [4.088, 3.887, 6.273], [4.992, 8.235, 8.273], [2.504, 0.307, 10.642], [6.736, 4.058, 5.853], [0.802, 5.296, 9.782], [9.41, 3.754, 5.67], [3.577, 0.406, 21.959], [9.12, 0.241, 19.928], [2.164, 5.662, 22.444], [2.29, 0.384, 18.139], [10.468, 8.852, 16.163], [8.785, 2.164, 23.924], [8.787, 9.16, 23.925], [2.406, 3.886, 18.234], [1.049, 0.413, 22.159], [6.3, 3.914, 22.159], [0.727, 9.164, 23.971], [3.728, 4.033, 19.78], [10.081, 0.412, 23.551], [4.756, 5.886, 19.598], [0.212, 5.996, 16.786], [2.165, 9.162, 22.444], [5.343, 0.71, 18.824], [8.786, 5.664, 23.926], [6.579, 9.95, 16.418], [9.048, 4.014, 19.855], [7.746, 2.208, 20.252], [7.19, 2.2, 16.399], [7.705, 5.622, 20.29], [7.596, 9.172, 20.349], [3.444, 7.43, 19.798], [6.422, 9.089, 18.163], [8.828, 7.407, 21.967], [3.535, 9.16, 23.917], [8.829, 0.408, 21.968], [0.727, 2.164, 23.972], [6.724, 2.092, 18.402], [2.445, 9.168, 20.396], [1.175, 5.554, 18.401], [6.301, 0.415, 22.159], [3.576, 3.91, 21.961], [1.048, 3.912, 22.156], [4.829, 7.412, 23.546], [10.383, 1.84, 19.82], [7.417, 9.164, 22.452], [2.163, 2.164, 22.444], [4.694, 8.88, 19.241], [5.975, 2.163, 23.972], [2.328, 5.618, 20.293], [7.865, 3.926, 18.264], [10.17, 9.111, 19.631], [4.828, 0.412, 23.544], [10.081, 3.912, 23.55], [9.547, 7.03, 15.589], [2.774, 2.137, 20.196], [1.05, 7.412, 22.158], [6.302, 7.414, 22.161], [1.096, 2.111, 18.276], [4.829, 3.912, 23.545], [5.975, 5.662, 23.973], [2.302, 7.331, 18.12], [3.819, 9.712, 13.689], [5.303, 3.496, 18.716], [7.415, 2.164, 22.451], [3.534, 2.161, 23.914], [3.536, 5.664, 23.916], [0.728, 5.662, 23.971], [10.081, 7.412, 23.55], [5.542, 8.736, 13.688], [8.999, 7.541, 19.898], [3.578, 7.408, 21.959], [5.683, 7.436, 17.078], [10.397, 3.852, 18.267], [8.826, 3.911, 21.968], [7.416, 5.663, 22.453], [5.975, 9.165, 23.972], [3.572, 0.241, 19.718], [10.195, 5.87, 19.754], [10.329, 3.947, 14.681], [5.951, 0.961, 15.105], [7.749, 0.386, 14.127], [6.227, 6.873, 14.967], [9.932, 9.36, 11.815], [9.091, 3.651, 16.355], [10.332, 1.596, 16.823], [2.112, 9.107, 16.616], [3.827, 3.293, 13.3], [2.375, 8.548, 14.474], [7.907, 7.606, 18.259], [8.8, 10.426, 16.043], [8.209, 8.325, 14.803], [7.562, 9.111, 12.959], [6.478, 5.705, 18.254], [8.044, 0.291, 18.265], [7.986, 5.74, 15.955], [4.254, 5.829, 12.685], [4.917, 5.114, 15.041], [1.009, 8.208, 12.799]]}, "structure_after_r2SCAN": {"cell_angstrom": [10.5, 10.5, 29.0], "elements": "O O O Si O O Si O O Si Si Si O O Si Si O Si O Si O Si Si Si O O Si O Si O O O Si Si O O Si O O Si O O Si O O O O O O O O O O Si O Si Si O O Si O O O O O O O O Si O O O O Hf Hf O O O O O O O O Hf Hf O O Hf O O O Hf O O O O Hf Hf O O O O Hf O Hf O O O Hf O Hf Hf O O O O O Hf Hf Hf O O O Hf Hf O O Hf O Hf O O O Hf O Hf O O O O Hf O Hf O O Lu O Dy O Dy O Dy O O O Dy O Lu Dy O O O O Dy", "tags": "01101111001111000100001000001101110101111011110100001100111001111000101021211221222121121211111111222211122221221211122112212211122222112112221111111111111111111111", "positions_angstrom": [[9.99, 1.163, 5.224], [4.002, 10.194, 15.179], [2.351, 9.911, 12.016], [6.334, 0.602, 7.014], [10.218, 8.471, 9.208], [9.392, 5.198, 11.395], [6.961, 2.8, 10.933], [9.507, 0.522, 9.609], [8.33, 4.993, 7.716], [7.31, 4.896, 8.981], [0.077, 1.691, 9.168], [4.496, 8.752, 9.717], [7.937, 9.218, 10.395], [10.39, 2.914, 10.212], [10.016, 8.405, 7.605], [2.273, 7.023, 6.834], [2.165, 5.665, 5.936], [7.829, 5.376, 11.704], [5.89, 4.426, 8.3], [10.462, 2.546, 6.013], [2.137, 4.033, 8.005], [7.879, 7.685, 5.791], [1.006, 4.764, 13.677], [8.198, 4.75, 6.1], [9.816, 9.944, 7.104], [5.176, 10.099, 6.462], [4.969, 8.501, 6.684], [7.59, 0.715, 5.995], [4.022, 4.722, 13.838], [7.211, 5.891, 10.225], [8.616, 7.689, 7.228], [2.098, 6.908, 11.706], [0.163, 4.368, 10.882], [9.567, 9.524, 10.253], [2.608, 6.528, 8.359], [5.36, 2.798, 10.983], [9.007, 10.452, 5.779], [1.173, 4.265, 12.127], [3.373, 5.068, 10.282], [6.928, -0.064, 9.979], [3.172, 1.642, 11.126], [3.49, 7.952, 6.239], [3.517, 6.306, 11.353], [7.464, 6.507, 12.749], [7.308, 1.205, 10.906], [2.491, 4.964, 14.32], [8.546, 9.016, 5.027], [7.69, 3.425, 9.639], [6.987, 0.029, 8.379], [0.841, 7.789, 6.883], [8.214, 6.169, 5.257], [1.482, 3.083, 5.652], [4.428, 7.531, 10.749], [4.371, 2.135, 12.082], [6.249, 7.796, 5.946], [5.566, 3.624, 6.901], [2.248, 5.18, 9.134], [7.367, 3.842, 12.135], [1.408, 0.856, 9.568], [2.477, 4.132, 6.42], [10.492, 2.224, 7.596], [4.976, 0.848, 12.877], [5.518, 9.816, 10.437], [3.187, 9.681, 9.583], [0.172, 6.19, 13.823], [5.664, 2.043, 7.214], [4.088, 3.887, 6.273], [4.992, 8.235, 8.273], [2.502, 0.263, 10.612], [6.736, 4.058, 5.853], [0.765, 5.294, 9.717], [9.41, 3.754, 5.67], [4.088, 0.036, 21.427], [9.657, -0.042, 19.424], [2.676, 5.293, 21.912], [2.642, 0.083, 17.692], [10.875, 8.721, 15.375], [9.296, 1.794, 23.392], [9.298, 8.79, 23.393], [2.898, 3.528, 17.691], [1.56, 0.043, 21.627], [6.812, 3.544, 21.627], [1.239, 8.794, 23.439], [4.174, 3.652, 19.286], [10.592, 0.042, 23.019], [5.275, 5.45, 19.258], [0.755, 6.17, 16.508], [2.677, 8.792, 21.912], [5.726, 0.393, 18.352], [9.297, 5.294, 23.394], [6.871, 9.566, 16.092], [9.641, 3.658, 19.325], [8.215, 1.779, 19.801], [7.509, 1.805, 15.988], [8.236, 5.32, 19.707], [8.119, 8.755, 19.786], [4.067, 7.071, 19.292], [6.947, 8.768, 17.866], [9.34, 7.037, 21.435], [4.046, 8.79, 23.385], [9.34, 0.038, 21.436], [1.238, 1.794, 23.44], [7.157, 1.694, 17.998], [2.912, 8.765, 19.863], [1.729, 5.251, 17.9], [6.812, 0.045, 21.627], [4.087, 3.54, 21.429], [1.559, 3.543, 21.624], [5.34, 7.043, 23.014], [10.805, 1.665, 19.26], [7.928, 8.794, 21.92], [2.675, 1.794, 21.912], [5.281, 8.619, 19.038], [6.486, 1.793, 23.44], [2.827, 5.254, 19.761], [8.355, 3.452, 17.864], [10.708, 8.823, 19.182], [5.339, 0.042, 23.012], [10.592, 3.542, 23.018], [9.643, 6.806, 15.588], [3.214, 1.794, 19.73], [1.562, 7.042, 21.626], [6.813, 7.044, 21.629], [1.526, 1.834, 17.661], [5.34, 3.542, 23.013], [6.487, 5.292, 23.441], [2.961, 6.976, 17.634], [3.983, 9.473, 13.376], [5.774, 3.16, 18.217], [7.927, 1.794, 21.919], [4.045, 1.791, 23.382], [4.047, 5.294, 23.384], [1.24, 5.292, 23.439], [10.592, 7.042, 23.018], [5.785, 8.662, 13.538], [9.584, 7.201, 19.334], [4.089, 7.038, 21.427], [6.182, 7.078, 17.011], [10.871, 3.636, 17.596], [9.337, 3.541, 21.436], [7.927, 5.294, 21.921], [6.486, 8.795, 23.44], [3.974, -0.114, 19.24], [10.744, 5.5, 19.296], [10.699, 3.628, 14.413], [6.165, 0.552, 14.803], [7.981, 0.138, 13.789], [6.404, 6.773, 14.79], [9.97, 9.22, 11.774], [9.299, 3.216, 15.867], [10.667, 1.26, 16.358], [2.415, 8.75, 16.222], [4.043, 3.202, 13.244], [2.814, 8.118, 14.179], [8.764, 7.483, 17.519], [9.118, 10.138, 15.595], [8.487, 8.084, 14.559], [7.781, 8.838, 12.714], [6.908, 5.166, 17.85], [8.506, -0.034, 17.815], [8.239, 5.354, 15.738], [4.379, 5.752, 12.61], [5.109, 5.035, 14.966], [0.986, 8.116, 12.996]]}, "notes_on_the_results": {"known_limit": "Where our DFT code holds a lanthanide's 4f shell in the core, it uses pslibrary's PAW files with an added f projector. That projector was set by agreement with VASP, so a repeat in VASP isn't wholly independent. "}, "run_times": ["melt and quench of 2 cells with the learned potential PET-MAD, 64 runs (164 atoms): 1,991 to 6,834 s each on 4 vCPUs (AMD EPYC, Intel Xeon).", "r²SCAN relaxation in our DFT code, 128 runs (164 atoms): 151 to 884 s each on 16 vCPUs (AMD EPYC, Intel Xeon).", "HSE06 single point in our DFT code, 4 runs (164 atoms): 485 to 964 s each on 16 vCPUs (AMD EPYC, Intel Xeon)."]}